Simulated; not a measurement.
{"formula": "Rb3Gd(PO4)2", "space_group": "P-3m1", "property": "effective masses", "method": {"name": "r²SCAN without spin–orbit coupling or phonons, as the bare bands' conductivity masses, averaged over each edge's carriers at 300 K", "program": "The DFT code and BoltzTraP2 26.3.1"}, "notes": ["A carrier's mass is the harmonic mean over directions.", "The distance to the next band is the least at one k-point, among the states within 0.1 eV of the edge.", "A density-of-states mass is that of one band with both spins which would hold as many carriers.", "Spin–orbit coupling on its heavy atoms can change the masses markedly.", "The moments are held in their order, which a real crystal may have lost at 300 K. Another order, even of nearly the same energy, can halve or double a heavy mass.", "Values are capped at 50 mₑ. A heavier mass is only rough, and the interpolation's noise can make it far too light.", "The remaining notes are on the crystal's structure and ground state.", "The gap in r²SCAN is typically 20 to 30% too narrow, by our tests.", "r²SCAN can choose the wrong magnetic order, or give one to a crystal that really has none."], "caution": "Some of these results are doubtful; see the notes after them.", "values": {"electron_mass_mₑ": "over 50", "electron_masses_by_direction_mₑ": {"in the ab plane": "over 50", "along c": "over 50"}, "electron_density_of_states_mass_mₑ": 25, "effective_density_of_conduction_states_at_300_K_per_cm3": 3.1e+21, "conduction_bottom_at": "A", "distance_to_the_next_conduction_band_of_its_spin_eV": 0.07, "distance_to_the_conduction_bottom_of_the_other_spin_eV": 0.8, "hole_mass_mₑ": 5.8, "hole_masses_by_direction_mₑ": {"in the ab plane": 7.7, "along c": 3.9}, "hole_density_of_states_mass_mₑ": 6.5, "effective_density_of_valence_states_at_300_K_per_cm3": 4.1e+20, "valence_top_at": "K", "distance_to_the_next_valence_band_of_its_spin_eV": 0.0, "distance_to_the_valence_top_of_the_other_spin_eV": 0.04}, "structure": {"cell": {"a": 5.752, "c": 8.078}, "sites": [["Rb", "1a", 0, 0, 0], ["Rb", "2d", "1/3", "2/3", 0.2536], ["Gd", "1b", 0, 0, 0.5], ["P", "2d", "1/3", "2/3", 0.7309], ["O", "2d", "1/3", "2/3", 0.9181], ["O", "6i", 0.1871, 0.8129, 0.6635]], "relaxed_in": "r²SCAN", "starting_structure": "a calculated one, made by putting other elements into a structure from the Materials Project or the Crystallography Open Database and relaxing it with the learned potential PET-OMat"}, "ground_state": {"method": "r²SCAN", "program": "dft", "energy_above_hull_meV_per_atom": 0, "magnetic_order": "ferromagnetic", "kind_of_order_is_decided_in_this_method": false}, "notes_on_the_results": {"notes": ["Electrons, whose edge lies at A: 1400 mₑ in the ab plane and 410 along c, with a harmonic mean of 780. Their density-of-states mass, that of one band with both spins which would hold as many carriers as all their valleys do, is 24.9 mₑ. At the edge's own wavevector, the next band of its spin lies 0.11 eV higher. Among the states within 0.1 eV of the edge, that vertical distance falls to about 0.07 eV. The other spin's edge lies about 0.80 eV higher.", "HSE06 puts the conduction bottom at Γ, so the electrons' masses may differ from these.", "The conduction bottom is probably gadolinium's empty 4f level, as it chiefly was in 161 of the 162 similar crystals with such heavy electrons whose edges we analysed. The electrons' masses then depend strongly on where that level falls, and in one repeat a second code's was nearly three times as heavy.", "The remaining notes are on the crystal's structure and ground state.", "The magnetic order is undecided, since the lowest states are too close to rank with confidence."], "on_the_method": {"known_error": "We have no test on magnets or on bands as narrow as its electrons' and holes', whose masses depend strongly on the functional, and whose real carriers often hop as small polarons."}}, "run_times": {"this_property": ["r²SCAN single point with band energies, 5 runs (14 atoms, 288 k-points, spin-polarised): from 6 s (bands at 7 k-points) to 51 s (bands at 320 k-points) on 16 vCPUs, summing to 1.9 min.", "BoltzTraP2, band interpolation and Boltzmann transport (14 atoms, 17 bands, 211 irreducible k-points): 14 s on 4 vCPUs (AMD EPYC).", "Together these used 31 vCPU-minutes."]}}